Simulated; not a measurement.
{"formula": "Li2TlLaBr6", "space_group": "R3", "property": "refractive index and optical absorption", "method": {"name": "r²SCAN with spin–orbit coupling, by independent particles, with the shift that would give HSE06's gap without the coupling, and without excitons, local fields or phonons", "program": "dft", "known_error": "In our tests it missed 15 measured gaps of compounds of Tl, Pb or Bi by 0.4 eV on average, mostly too low, and eight refractive indices were 4% too high."}, "notes": ["Each transition is smeared by 0.1 eV, which limits how well an onset is placed.", "r²SCAN misplaces the f levels of La, so the transitions from or to them are unreliable.", "In our tests on five halides of Tl or Pb, HSE06's gap with the coupling was 0.4 to 1.0 eV narrower than the measured one.", "The remaining notes are on the crystal's structure and ground state.", "Without spin–orbit coupling, the gap in r²SCAN+rVV10 of a halide of Tl or Pb is typically about 10% too narrow.", "With spin–orbit coupling a gap in r²SCAN+rVV10 is usually too narrow, so it needn't be nearer the real one than the gap without."], "values": {"refractive_index_at_long_wavelengths": 1.9, "electronic_permittivity": 3.62, "refractive_index_at_589_nm": 1.95, "refractive_index_at_589_nm_by_polarisation": {"across c": 1.96, "along c": 1.92}, "birefringence_at_long_wavelengths": 0.036, "birefringence_at_589_nm": 0.04, "abbe_number": 28, "onset_of_direct_absorption_at_1_per_μm_eV": 4.63, "onset_above_band_gap_eV": 0.15, "onset_of_direct_absorption_at_10_per_μm_eV": 5.25, "direct_absorption_at_589_nm_per_μm": 0, "efficiency_of_an_ideal_solar_cell_0.5_μm_thick_by_direct_absorption_percent": 0.0}, "structure": {"cell": {"a": 7.306, "c": 19.002}, "sites": [["Li", "3a", 0, 0, 0], ["Li", "3a", 0, 0, 0.4924], ["Tl", "3a", 0, 0, 0.2197], ["La", "3a", 0, 0, 0.6939], ["Br", "9b", 0.004, 0.574, 0.2533], ["Br", "9b", 0.0425, 0.332, 0.0851]], "relaxed_in": "r²SCAN+rVV10", "starting_structure": "a calculated one from the Alexandria database"}, "ground_state": {"method": "r²SCAN+rVV10", "program": "dft", "energy_above_hull_meV_per_atom": 69, "magnetic_order": "none"}, "notes_on_the_results": {"notes": ["Every transition is moved up by 1.19 eV, which without the coupling would make the least direct gap 4.71 eV, as in HSE06. The coupling narrows r²SCAN's least direct gap by 0.12 eV, to 3.40 eV, which the shift makes 4.59 eV. It narrows r²SCAN's band gap by 0.12 eV, and the same change turns the 4.60 eV in HSE06 into 4.48 eV.", "The polarisations' onsets lie close together: their spread, from where one reaches 1 per μm to where all do, is 0.03 eV.", "Up to 12 eV, the mean ε₂, smoothed by 0.1 eV, has peaks of 4.5 at 6.7 eV, 4.6 at 7.7 eV and 3.9 at 9.6 eV.", "Without the coupling, by the same functional and shift, absorption would reach 1 per μm at 4.73 eV, which is 0.13 eV above its band gap of 4.60 eV; the index at 589 nm would be 1.94; the Abbe number would be 29.3; a film's efficiency would be 0.0%."]}, "run_times": {"this_property": ["r²SCAN single point, 2 runs (10 atoms): 8 s (50 k-points) and 13 s (5×5×5 k-mesh) on 4 vCPUs (Intel Xeon).", "r²SCAN single point with band energies, 3 runs (10 atoms, 50 k-points): from 25 s (bands at 27 k-points) to 32 s (bands at 30 k-points) on 4 vCPUs (Intel Xeon), summing to 84 s.", "HSE06 single point with band energies (10 atoms, 16 k-points, bands at 4 k-points): 17 s on 16 vCPUs (Intel Xeon).", "r²SCAN+SOC single point with band energies (10 atoms, 50 k-points, with a search for the band edges over many further k-points): 11 s on 16 vCPUs (Intel Xeon).", "r²SCAN+SOC single point with independent-particle optics (10 atoms, 4×4×4 k-mesh, 12×12×12 k-mesh for the optics, 200 bands): 3.9 min on 16 vCPUs (Intel Xeon).", "r²SCAN single point with independent-particle optics (10 atoms, 4×4×4 k-mesh, 12×12×12 k-mesh for the optics, 100 bands): 78 s on 16 vCPUs (Intel Xeon).", "r²SCAN single point with independent-particle optics (10 atoms, 4×4×4 k-mesh, 100 bands, k·p interpolation between the k-points): 73 s on 4 vCPUs (Intel Xeon).", "Together these used 1.7 vCPU-hours."]}}